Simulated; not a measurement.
{"formula": "C22H26CdN8O6", "space_group": "P-1", "property": "band gap under pressure", "method": {"name": "r²SCAN+rVV10, from cells of slightly less and more volume with the shape and atoms relaxed, at 0 K", "program": "dft", "known_error": "In our tests of r²SCAN on nine mostly stiff crystals without moments, the gap's dE/d ln V was on average 1.0 eV from the measured one and its dE/dP 7 meV per GPa, though a soft crystal's error per GPa can be many times that."}, "notes": ["Its molecules, chains or layers are only weakly bound to one another, so the modulus, and any slope per GPa, is rough.", "The remaining notes are on the crystal's structure and ground state.", "In a crystal of molecules, the gap in r²SCAN+rVV10 was typically 35 to 45% narrower than by G₀W₀ in our tests."], "values": {"gap_slope_with_pressure_meV_per_GPa": -132, "gap_slope_with_log_volume_eV": 2.33, "least_direct_gap_slope_with_log_volume_eV": 2.41, "hydrostatic_bulk_modulus_GPa": 17.6}, "structure": {"cell": {"a": 7.92, "b": 8.931, "c": 9.588, "alpha": 111.59, "beta": 112.72, "gamma": 93.4}, "sites": [["Cd", "1a", 0, 0, 0], ["C", "2i", 0.1057, 0.7357, 0.7119], ["C", "2i", 0.2359, 0.6182, 0.7005], ["C", "2i", 0.2512, 0.8566, 0.4593], ["C", "2i", 0.2683, 0.74, 0.9816], ["C", "2i", 0.2556, 0.7049, 0.3493], ["C", "2i", 0.3677, 0.8934, 0.1404], ["C", "2i", 0.3849, 0.6879, 0.8814], ["C", "2i", 0.4138, 0.6373, 0.3893], ["C", "2i", 0.4112, 0.9374, 0.6104], ["C", "2i", 0.43, 0.1301, 0.3471], ["C", "2i", 0.4279, 0.2822, 0.4586], ["O", "2i", 0.1307, 0.1182, 0.8626], ["O", "2i", 0.1481, 0.3756, 1.0134], ["O", "2i", 0.234, 0.3144, 0.8139], ["N", "2i", 0.0883, 0.7596, 0.8671], ["N", "2i", 0.1706, 0.2707, 0.8978], ["N", "2i", 0.2948, 0.0211, 0.1899], ["N", "2i", 0.4564, 0.087, 0.745], ["H", "2i", -0.016, 0.668, 0.8423], ["H", "2i", 0.033, 0.3098, 0.3939], ["H", "2i", 0.1692, 0.8551, 0.7259], ["H", "2i", 0.1298, 0.9096, 0.4277], ["H", "2i", 0.1356, 0.6373, 0.2287], ["H", "2i", 0.1616, 0.4927, 0.6634], ["H", "2i", 0.2348, 0.6397, 0.0135], ["H", "2i", 0.2943, 0.6162, 0.6139], ["H", "2i", 0.308, 0.3367, 0.4275], ["H", "2i", 0.3709, 0.1682, 0.7581], ["H", "2i", 0.4109, 0.5194, 0.2986], ["H", "2i", 0.4864, 0.796, 0.9095], ["H", "2i", 0.4606, 0.5975, 0.911]], "relaxed_in": "r²SCAN+rVV10", "starting_structure": "a measured one from the Crystallography Open Database"}, "ground_state": {"method": "r²SCAN+rVV10", "program": "dft", "energy_above_hull_meV_per_atom": 274, "band_gap_eV": 3.55, "magnetic_order": "none"}, "notes_on_the_results": {"notes": ["With 2% less and more volume (steps of 0.02 in ln V), and the shape and atoms relaxed, the pressure changes by +0.38 and −0.32 GPa, which is a bulk modulus of 17.6 GPa. Each 1% of volume changes a by 0.34%, b by 0.29% and c by 0.43%, and the angles too.", "The r²SCAN+rVV10 gap changes by −46 meV when squeezed and by +47 meV when stretched, so dE/d ln V is 2.33 eV and dE/dP is −131.9 meV per GPa.", "The least direct gap changes by −48 meV when squeezed and by +48 meV when stretched, so its dE/d ln V is 2.41 eV and its dE/dP is −136.5 meV per GPa.", "The remaining notes are on the crystal's structure and ground state.", "Its volume ends 7% smaller than in the measured structure from which it began. The calculation leaves out thermal and zero-point expansion."]}, "run_times": {"this_property": ["r²SCAN+rVV10 relaxation in a fixed cell, 11 runs (63 atoms, 80 k-points): from 53 s (1 step) to 6.6 min (9 steps) on 16 vCPUs (Intel Xeon), summing to 31 min.", "r²SCAN+rVV10 single point with band energies, 3 runs (63 atoms, 3×3×3 k-mesh, bands at 65 k-points): 18 to 26 s each on 16 vCPUs (Intel Xeon), summing to 67 s.", "Together these used 8.7 vCPU-hours."]}}